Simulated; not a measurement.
{"formula": "SrHfN2", "space_group": "R-3m", "property": "self-trapping of a carrier as a small polaron", "of": {"carrier": "hole"}, "method": {"name": "r²SCAN supercell at one k-point, searched from several distortions in PBEsol, with the carrier's self-interaction avoided by taking its energy from an orbital of the distorted, neutral cell and its forces from a run with a twentieth of it", "program": "VASP 6.6.1, with our DFT code for the permittivities", "known_error": "In 34 cases in oxides and halides, of which only three were free holes, it agreed with measurement on whether a carrier traps itself."}, "notes": ["A starting distortion around a single atom was calculated for N, and for no other element.", "The values leave out spin–orbit coupling.", "The remaining notes are on the crystal's structure and ground state.", "A real form can lie above another if it is made at high pressure or temperature. DFT can also misrank two forms, as r²SCAN puts rutile above anatase, and hcp Co above bcc."], "caution": "The crystal's structure or ground state is in some doubt; see the notes after the results.", "structure": {"cell": {"a": 3.341, "c": 17.712}, "sites": [["Sr", "3a", 0, 0, 0], ["Hf", "3b", 0, 0, 0.5], ["N", "6c", 0, 0, 0.2328]], "relaxed_in": "r²SCAN", "starting_structure": "a calculated one from the Materials Project"}, "values": {"trapping_energy_eV": 0.0}, "ground_state": {"method": "r²SCAN", "program": "our DFT code", "energy_above_hull_meV_per_atom": 17, "magnetic_order": "none"}, "notes_on_the_results": {"notes": ["The supercell has 64 atoms, and its images lie 9.7 Å apart. In that cell, at one mean-value k-point, away from Γ, VASP relaxed one starting distortion with PBEsol, in which it never bound the hole, and then that one with r²SCAN. In r²SCAN, at that k-point, the undistorted cell's highest filled orbital is 83% on N and 14% on Hf, counting only what lies within spheres about the atoms.", "No self-trapped hole was found. From the likeliest starting structure it spread too far to count as localised in both functionals, even when the forces that it exerts on the atoms were artificially increased. So the trapping energy is given as 0. A large polaron, wider than the cell, isn't ruled out.", "The remaining notes are on the crystal's structure and ground state.", "The crystal lies 17 meV per atom above another structure of this formula, one from the Materials Project in space group P4/nmm.", "At its size, the gap in r²SCAN is typically 20 to 40% too narrow, by our tests, and can be under half the real one."]}, "run_times": {"this_property": ["Our DFT code, r²SCAN single point (4 atoms, 196 k-points): 7 s on 4 vCPUs (Intel Xeon).", "Our DFT code, r²SCAN DFPT Γ-point phonons, permittivity and Born charges with their ground state (4 atoms, 400 k-points, 1,350-point k-mesh for the density and further k-points of its own for the field's response): 3.5 min on 4 vCPUs (AMD EPYC).", "pydefect, finite-size charge corrections, 2 runs: 3 to 4 s each on 4 vCPUs (AMD EPYC)."]}}